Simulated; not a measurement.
{"formula": "SrCuV2O7", "space_group": "Pnma", "property": "orbital make-up of the electronic states", "method": {"name": "r²SCAN+U (U = 3 eV on Cu and 1 eV on V), with Löwdin's projections of the states", "program": "our DFT code", "known_error": "In our tests on eleven compounds of Cr to Ni, VASP's U, which acts on other orbitals than our DFT code's, gave the d states 1 to 9 points more of the valence edge, in one made the lowest empty state another band's, and moved the d states' centre up by up to 0.4 eV and the anion's p down by up to 0.6 in the five where those were compared, while another choice of orbitals often changes a share by 10 to 60% of itself."}, "notes": ["Our DFT code projects the states on free atoms' orbitals, made orthogonal by Löwdin's method, and our own script averages over energy, so counts and shares are approximate.", "A shell's centre is the mean energy of the middle 80% of its filled states, over all its element's atoms, and its marks are the means around their 10% and 90% points. Its count includes its share of the bonds, so a formally empty shell has one too.", "What a shell has below the lowest energy that is counted, as in the 2s bands of N, O and F, is left out, so its count can be short.", "Energies are from the valence-band top, and states are counted down to −12 eV. A shell may have gaps between its marks, so its centre is a mean and needn't be a level. Weight in a distant band can pull a mark far out, and the centre too.", "The U lowers the filled states of the shell that it acts on and raises the empty ones, so these figures depend on its size.", "The shares of the highest filled and the lowest empty state are means over any states that are degenerate with them. Those within 0.3 eV can differ, since a flatter band nearby can outweigh that state.", "The rest of the states lies in shells that aren't named, such as most elements' outer s, or in no orbital, as between the atoms. Most metals' empty p shells aren't projected on, so their neighbours' counts and shares take in part of that weight.", "The empty d shell of Sr is projected on for the shares, and not for the counts.", "The d shell of Sr is wide enough to take in part of the neighbours' states, so its weight in the filled states can be too high.", "The remaining notes are on the crystal's structure and ground state.", "In our tests on ten oxides and oxychlorides of divalent Cu, the gap in r²SCAN with a U missed measured ones by 0.4 eV on average, and was from 1.0 too narrow to 0.4 too wide.", "r²SCAN+U can choose the wrong magnetic order, or give one to a crystal that really has none."], "caution": "The crystal's structure or ground state is in some doubt; see the notes after the results.", "structure": {"cell": {"a": 14.464, "b": 5.466, "c": 7.415}, "sites": [["Sr", "4c", 0.1996, 0.25, 0.1173], ["Cu", "4c", 0.1365, 0.25, 0.6106], ["V", "4c", 0.3882, 0.25, 0.8568], ["V", "4c", 0.4114, 0.25, 0.3863], ["O", "4c", 0.0248, 0.25, 0.134], ["O", "4c", 0.3698, 0.25, 0.6173], ["O", "4c", 0.4936, 0.25, 0.9277], ["O", "8d", 0.1413, 0.0003, 0.7961], ["O", "8d", 0.1719, 0.499, 0.4343]], "relaxed_in": "r²SCAN+U (U = 3 eV on Cu and 1 eV on V)", "starting_structure": "a measured one from the Crystallography Open Database"}, "values": {"filled_shells": {"Cu 3d": {"electrons_per_atom": 9.1, "centre_eV": -3.18, "lower_mark_eV": -5.2, "upper_mark_eV": -1.0}, "V 3d": {"electrons_per_atom": 2.9, "centre_eV": -3.45, "lower_mark_eV": -4.9, "upper_mark_eV": -1.7}, "O 2p": {"electrons_per_atom": 4.9, "centre_eV": -2.59, "lower_mark_eV": -4.6, "upper_mark_eV": -0.8}}, "shares_within_0.3_eV_of_the_valence_band_top_percent": {"O 2p": 71, "Cu 3d": 22, "V 3d": 3, "the rest": 4}, "shares_within_0.3_eV_of_the_conduction_band_bottom_percent": {"Cu 3d": 59, "O 2p": 21, "V 3d": 15, "the rest": 5}, "shares_of_the_highest_filled_state_percent": {"O 2p": 81, "Cu 3d": 14, "V 3d": 3, "the rest": 2}, "shares_of_the_lowest_empty_state_percent": {"Cu 3d": 55, "V 3d": 21, "O 2p": 19, "the rest": 4}, "other_spins_edge_below_the_valence_band_top_eV": 0.25, "other_spins_edge_above_the_conduction_band_bottom_eV": 0.89, "top_and_bottom_have_opposite_spins": true}, "ground_state": {"method": "r²SCAN+U", "program": "our DFT code", "energy_above_hull_meV_per_atom": 8, "magnetic_order": "ferromagnetic", "kind_of_order_is_decided_in_this_method": false}, "notes_on_the_results": {"notes": ["The remaining notes are on the crystal's structure and ground state.", "The magnetic order is undecided, since the lowest states are too close to rank with confidence.", "The electrons with a U may settle in several states, and this is the lowest that a search found in this cell."]}, "run_times": {"this_property": ["Our DFT code, r²SCAN+U single point with density of states, 2 runs (44 atoms, 60 k-points, 320-point k-mesh for the density of states, spin-polarised): 4.4 to 4.5 min each on 16 vCPUs (AMD EPYC).", "Of these, the runs added for the analysis of the shells (methods run: r²SCAN+U) used 70 vCPU-minutes.", "Of these, the runs added for the analysis of the band edges (methods run: r²SCAN+U) used 72 vCPU-minutes.", "A calculation may also rest on runs that weren't added for it."]}}